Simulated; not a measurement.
{"title": "On α-AlF₃(01-12) with one added AlF₃ unit, one Al atom takes 1 en", "sort": "ligand addition", "process": "A model of a step in thermal atomic layer etching. Materials and reagents are varied systematically, so this pair needn't be a known or workable etch.", "surface": "α-AlF₃(01-12) with one added AlF₃ unit. The reacting atom is the added Al. It starts with 5 F as neighbours, of which 1 F is terminal.", "notation": "Each energy is that of its equation's right side less the left, so it's negative where energy is released. What isn't in square brackets is a gas. en is ethylenediamine.", "series": [{"series": "On fluorides and fluorinated surfaces, a metal atom takes 1 en", "what_changes": "the surface", "here": "α-AlF₃(01-12) with one added AlF₃ unit"}, {"series": "On surfaces of AlF₃, a metal atom takes 1 en", "what_changes": "the face or the site", "here": "α-AlF₃(01-12) with one added AlF₃ unit"}, {"series": "On α-AlF₃(01-12) with one added AlF₃ unit, one Al atom takes 1 of a neutral base", "what_changes": "the ligand", "here": "en"}], "method": {"slab": "The slab was cut from the crystal, at r²SCAN+rVV10's lattice, as a stoichiometric and nonpolar one whose ending the learned potential PET-MAD chose. Both its sides were relaxed in r²SCAN+rVV10 before its lowest atoms were held. One formula unit was then put on top, in the lowest place that the potential found, as a model of a rough surface. For this record DFT relaxed all but the 56 held atoms of the slab's 196 (Al₄₉F₁₄₇), in a periodic cell of 13.87 by 13.87 Å at 88° (1.92 nm²) that is 32.5 Å high.", "dft": "Plane-wave PAW DFT in our DFT code, with a cutoff of 570 eV (around which the plane waves fade out), the Γ point alone, Gaussian smearing of 0.02 eV and a dipole correction. Each gas is one molecule in a box, at the same cutoff. Structures were converged on r²SCAN+rVV10's own forces, to 0.03 eV/Å unless a doubt says otherwise, by our optimiser, in which a learned potential only chooses the next point. Each energy is then a single point with a search for lower electronic states, magnetic ones included. The values in HSE06-D3(BJ), rev-vdW-DF2, RPBE and ωB97M-V are such single points on r²SCAN+rVV10's structures, and not those methods' own minima or saddles. RPBE has no dispersion term, so can put a state that dispersion binds, as it does a large adsorbed molecule, far too high.", "search": "Each changed surface was searched with the potential PET-MAD-S 1.6, learned from r²SCAN without spin, with D3(BJ) added, in 192 to 480 relaxations from random starts, short hot dynamics, ligands placed anew and hops of anions. Only forms in which every ligand is whole and bonded to the reacting atom, and no other metal atom has moved by over 1.6 Å, were counted. Those counts include a deeper search, from new starts and with more moves of anions, for the surface without its Al atom and 3 F. The vacancy was also searched without the limit on moves, which gained 0.1 eV at most. Molecules' shapes and spins were searched with the learned potential OrbMol-v2. DFT relaxed the lowest one or few of each, and its own lowest is given. A lower form may exist.", "crystal": "The bulk crystal is AlF₃ in the space group R-3c, relaxed in r²SCAN+rVV10, with a 5×5×5 mesh of k-points."}, "known_errors": ["This sort of step hasn't been checked against measurements on surfaces.", "A search with twice the effort and another seed led DFT to a form of one of the changed surfaces over 0.1 eV lower in 11 of 46 repeated cases (by up to 1.33 eV). Those repeats were made without any deeper search. On halides, slabs with 1.5 to 2.1 times the atoms changed 12 cases' energies by 0.076 eV on average (2.1% of their mean size), and by at most 0.22. VASP, on the same structures and where it found the same total moments, changed 26 cases' energies by 0.035 eV on average (1.3% of their mean size), and by at most 0.18. A finer k-mesh changed 24 cases' energies by 0.007 eV on average (0.2% of their mean size), and by at most 0.08.", "With two or more ligands on the atom, one search alone can miss a far lower form. ", "Molecules and crystals passed our check of the changes between like cases, against measured or tabulated enthalpies, which include the vibrations that these energies lack. r²SCAN+rVV10's mean errors, with their shares of the enthalpies' mean size, were 0.17 eV (5%) for 19 sublimations of halides, 0.10 eV (9%) for 13 gaseous dimers and adducts, 0.31 eV (33%) for 9 gas reactions that each exchange two to four F for Cl (half of it from InF₃ alone) and 0.33 eV (35%) for 4 reactions that form gaseous acetylacetonates. In the first two groups its values mostly lie above the enthalpies. On r²SCAN+rVV10's structures the four shares were 4, 8, 50 and 52% in HSE06-D3(BJ); 11, 10, 39 and 46% in rev-vdW-DF2; 43, 42, 41 and 53% in RPBE; 4, 5, 35 and 24% in ωB97M-V.", "Energies are electronic ones, extrapolated to no smearing, with no zero-point, thermal or entropy terms and no spin–orbit coupling. They hold for this slab and coverage, and the slab's size wasn't varied for this case.", "These are differences between minima. No barrier was calculated, nor any decomposition of the ligands, and each gas is the one written molecule, though some would condense or form larger ones."], "values": [{"quantity": "energy to take up the last ligand", "definition": "[the starting surface] + en → [the surface with 1 en on its Al atom]", "eV": {"r²SCAN+rVV10": -3.01, "HSE06-D3(BJ)": -2.95, "rev-vdW-DF2": -2.92, "RPBE": -2.19, "ωB97M-V": -2.96}, "agreement": "The 4 methods with dispersion agree on the sign, and span 0.09 eV, or 3% of r²SCAN+rVV10's value. RPBE, without dispersion, has the same sign as r²SCAN+rVV10."}, {"quantity": "energy for the atom to leave with its ligands", "definition": "[the surface with 1 en on its Al atom] → [the surface without its Al atom and 3 F] + AlF₃(en)", "eV": {"r²SCAN+rVV10": 4.33, "HSE06-D3(BJ)": 4.05, "rev-vdW-DF2": 3.82, "RPBE": 2.47, "ωB97M-V": 4.18}, "agreement": "The 4 methods with dispersion agree on the sign, and span 0.51 eV, or 12% of r²SCAN+rVV10's value. RPBE, without dispersion, has the same sign as r²SCAN+rVV10."}, {"quantity": "energy for the atom to leave as its plain halide", "definition": "[the starting surface] → [the surface without its Al atom and 3 F] + AlF₃", "eV": {"r²SCAN+rVV10": 3.51, "HSE06-D3(BJ)": 3.19, "rev-vdW-DF2": 2.85, "RPBE": 1.82, "ωB97M-V": 3.32}, "agreement": "The 4 methods with dispersion agree on the sign, and span 0.66 eV, or 19% of r²SCAN+rVV10's value. RPBE, without dispersion, has the same sign as r²SCAN+rVV10."}, {"quantity": "energy of the whole removal from this site", "definition": "[the starting surface] + en → [the surface without its Al atom and 3 F] + AlF₃(en)", "eV": {"r²SCAN+rVV10": 1.32, "HSE06-D3(BJ)": 1.1, "rev-vdW-DF2": 0.9, "RPBE": 0.28, "ωB97M-V": 1.22}, "agreement": "The 4 methods with dispersion agree on the sign, and span 0.42 eV, or 32% of r²SCAN+rVV10's value. RPBE, without dispersion, has the same sign as r²SCAN+rVV10."}, {"quantity": "energy of the whole removal from the bulk crystal", "definition": "[one Al atom's share of the bulk crystal] + en → AlF₃(en)", "eV": {"r²SCAN+rVV10": 1.24, "HSE06-D3(BJ)": 1.05, "rev-vdW-DF2": 0.88, "RPBE": 0.28, "ωB97M-V": 1.15}, "agreement": "The 4 methods with dispersion agree on the sign, and span 0.36 eV, or 29% of r²SCAN+rVV10's value. RPBE, without dispersion, has the same sign as r²SCAN+rVV10."}], "states": {"about": "All of these are r²SCAN+rVV10's, unless a key names another method. An atom's number is its place in the cell, and a bonded neighbour is any atom within about 1.3 times the sum of the covalent radii. A slab's gap and edges are those of the whole thin slab at its k-points, surface states and underside included, so they aren't the material's own. Where a molecule has no bound empty level, its LUMO is a state of its box. The dipole is the whole cell's, and is positive where its positive end is on top. Numbers differ from state to state. Positions are those of the reacting atom, its ligands and their bonded neighbours, or of the atoms around a vacancy, with the vacuum along +z.", "each": [{"state": "the starting surface", "formula": "Al₄₉F₁₄₇", "bonded_neighbours_Å": {"Al193": "F195 1.63, F181 1.83, F196 1.84, F194 1.84, F183 1.85"}, "bonds_that_tie_it_to_the_surface_Å": {"Al193": [1.83, 1.84, 1.84, 1.85]}, "bader_charges_e": {"Al193": 2.64}, "gap_eV": {"r²SCAN+rVV10": 6.67, "HSE06-D3(BJ)": 8.11}, "band_edges_from_the_vacuum_eV": {"r²SCAN+rVV10": {"highest_filled": -9.94, "lowest_empty": -3.27}, "HSE06-D3(BJ)": {"highest_filled": -11.13, "lowest_empty": -3.02}}, "dipole_e_Å": 0.18, "positions_Å": "F181 3.50 0.83 16.38; F183 1.04 3.36 16.57; Al193 2.30 2.06 16.99; F194 1.07 0.82 16.41; F195 2.34 2.02 18.61; F196 3.59 3.25 16.41"}, {"state": "the surface with 1 en on its Al atom", "formula": "Al₄₉C₂H₈N₂F₁₄₇", "other_starts_relaxed_by_dft_lie_higher_by_eV": [0.08, 0.32], "bonded_neighbours_Å": {"Al193": "F195 1.65, F194 1.79, F181 1.81, N200 1.99, N197 1.99"}, "bonds_that_tie_it_to_the_surface_Å": {"Al193": [1.79, 1.81]}, "ligands'_bonds_to_metal_atoms_Å": ["en: N197–Al193 1.99, N200–Al193 1.99"], "rise_from_its_starting_place_Å": 0.63, "bader_charges_e": {"Al193": 2.6, "N197": -1.29, "N200": -1.27, "sum over the ligands": 0.1}, "gap_eV": {"r²SCAN+rVV10": 6.69, "HSE06-D3(BJ)": 8.1}, "band_edges_from_the_vacuum_eV": {"r²SCAN+rVV10": {"highest_filled": -8.5, "lowest_empty": -1.81}, "HSE06-D3(BJ)": {"highest_filled": -9.67, "lowest_empty": -1.56}}, "dipole_e_Å": 1.77, "positions_Å": "F181 3.44 0.74 16.43; Al193 2.09 0.88 17.62; F194 1.02 0.14 16.37; F195 2.29 -0.28 18.78; N197 3.11 2.38 18.42; C198 2.22 3.41 19.01; C199 0.91 2.73 19.39; N200 0.51 1.94 18.20; H201 3.74 2.83 17.73; H202 3.70 1.97 19.14; H203 2.67 3.90 19.87; H204 2.03 4.16 18.25; H205 1.05 2.04 20.22; H206 0.15 3.46 19.66; H207 0.20 2.60 17.48; H208 -0.29 1.33 18.40"}, {"state": "en", "formula": "C₂H₈N₂", "other_starts_relaxed_by_dft_lie_higher_by_eV": [0.15], "bader_charges_e": {"N4": -1.04}}, {"state": "the surface without its Al atom and 3 F", "formula": "Al₄₈F₁₄₄", "bonded_neighbours_Å": {"F180": "Al35 1.66", "F192": "Al45 1.66", "Al45": "F192 1.66, F173 1.84, F169 1.84, F182 1.85, F174 1.86, F168 1.90", "Al34": "F150 1.73, F173 1.76, F149 1.76, F148 1.76, F152 1.76", "Al47": "F146 1.73, F65 1.75, F169 1.76, F145 1.76, F175 1.76", "F182": "Al16 1.76, Al45 1.85", "Al16": "F101 1.73, F102 1.75, F100 1.76, F182 1.76, F103 1.76"}, "gap_eV": {"r²SCAN+rVV10": 6.76, "HSE06-D3(BJ)": 8.2}, "dipole_e_Å": 0.0, "positions_Å": "Al16 -2.95 3.88 14.53; Al34 3.98 3.88 14.53; Al45 0.55 3.86 14.92; Al47 0.38 0.41 14.53; F180 3.59 0.81 16.50; F182 -1.21 4.09 14.41; F192 0.24 4.27 16.49"}, {"state": "AlF₃(en)", "formula": "AlC₂H₈N₂F₃", "bonded_neighbours_Å": {"Al1": "F4 1.68, F3 1.68, F2 1.69, N8 2.06, N5 2.20"}, "bader_charges_e": {"Al1": 2.6, "F2": -0.89, "F3": -0.89, "F4": -0.89, "N5": -1.14, "N8": -1.19}, "homo_lumo_gap_eV": {"r²SCAN+rVV10": 6.56, "HSE06-D3(BJ)": 7.14}, "positions_Å": "Al1 7.04 8.49 7.87; F2 6.14 7.37 6.98; F3 6.93 9.92 6.99; F4 6.49 8.28 9.45; N5 8.71 9.52 8.86; C6 9.95 9.27 8.13; C7 9.98 7.78 7.81; N8 8.68 7.45 7.20; H9 8.76 9.23 9.83; H10 8.45 10.50 8.84; H11 9.91 9.84 7.20; H12 10.86 9.56 8.67; H13 10.82 7.52 7.17; H14 10.06 7.21 8.73; H15 8.45 6.46 7.27; H16 8.67 7.66 6.20"}, {"state": "AlF₃", "formula": "AlF₃", "bonded_neighbours_Å": {"Al1": "F4 1.63, F3 1.63, F2 1.63"}, "bader_charges_e": {"Al1": 2.6, "F4": -0.87}}]}, "run_times": ["r²SCAN+rVV10 relaxation in our DFT code, with the learned potential PET-MAD choosing the steps, 6 runs (192 to 208 atoms): 95 to 1,486 s each on 16 vCPUs (AMD EPYC, Intel Xeon).", "r²SCAN+rVV10 single point in our DFT code, with a search for lower electronic states, 6 runs (192 to 208 atoms): 101 to 243 s each on 16 vCPUs (AMD EPYC, Intel Xeon, Intel Xeon 6975P-C).", "search for low forms with the learned potential PET-MAD and D3(BJ), 5 runs (192 to 208 atoms): 2,738 to 7,269 s each on 16 vCPUs (AMD EPYC, Intel Xeon).", "search for low forms with the learned potential PET-MAD and D3(BJ) (196 atoms): 4,768 s on 32 vCPUs (AMD EPYC).", "rev-vdW-DF2 single point in our DFT code, with a search for lower electronic states, 4 runs (192 to 208 atoms): 75 to 134 s each on 16 vCPUs (AMD EPYC, Intel Xeon).", "RPBE single point in our DFT code, with a search for lower electronic states, 4 runs (192 to 208 atoms): 63 to 93 s each on 16 vCPUs (AMD EPYC, Intel Xeon).", "HSE06-D3(BJ) single point in our DFT code, with a search for lower electronic states (196 atoms): 17 s on one H200.", "ωB97M-V single point in our DFT code, with a search for lower electronic states (196 atoms): 52 s on one H200.", "HSE06-D3(BJ) single point in our DFT code, with a search for lower electronic states (208 atoms): 24 s on one H100.", "ωB97M-V single point in our DFT code, with a search for lower electronic states (208 atoms): 58 s on one H100.", "search for a molecule's low forms with the learned potential OrbMol-v2, 3 runs (4 to 16 atoms): 21 to 38 s each on 8 vCPUs (AMD EPYC, Intel Xeon).", "r²SCAN+rVV10 relaxation of a molecule in our DFT code, with the learned potential OrbMol-v2 choosing the steps, 4 runs (4 to 16 atoms): 13 to 33 s each on 16 vCPUs (AMD EPYC).", "r²SCAN+rVV10 single point of a molecule in our DFT code, with a search for lower electronic states, 4 runs (4 to 16 atoms): 29 to 108 s each on 8 vCPUs (AMD EPYC, Intel Xeon).", "rev-vdW-DF2 single point of a molecule in our DFT code, with a search for lower electronic states, 3 runs (4 to 16 atoms): 18 to 65 s each on 8 vCPUs (AMD EPYC, Intel Xeon).", "RPBE single point of a molecule in our DFT code, with a search for lower electronic states, 3 runs (4 to 16 atoms): 10 to 38 s each on 8 vCPUs (AMD EPYC, Intel Xeon).", "HSE06-D3(BJ) single point of a molecule in our DFT code, with a search for lower electronic states, 2 runs (4 to 12 atoms): 20 to 32 s each on 8 vCPUs (AMD EPYC).", "ωB97M-V single point of a molecule in our DFT code, with a search for lower electronic states, 2 runs (4 to 12 atoms): 63 to 86 s each on 8 vCPUs (AMD EPYC).", "HSE06-D3(BJ) single point in our DFT code, with a search for lower electronic states, 2 runs (192 atoms): 418 to 428 s each on 16 vCPUs (AMD EPYC).", "ωB97M-V single point in our DFT code, with a search for lower electronic states, 2 runs (192 atoms): 1,727 to 2,219 s each on 16 vCPUs (AMD EPYC).", "HSE06-D3(BJ) single point of a molecule in our DFT code, with a search for lower electronic states (16 atoms): 13 s on one H100.", "ωB97M-V single point of a molecule in our DFT code, with a search for lower electronic states (16 atoms): 17 s on one H100.", "r²SCAN+rVV10 single point of the bulk crystal in our DFT code, with a search for lower electronic states (8 atoms): 4 s on 16 vCPUs (AMD EPYC).", "rev-vdW-DF2 single point of the bulk crystal in our DFT code, with a search for lower electronic states (8 atoms): 4 s on 16 vCPUs (AMD EPYC).", "RPBE single point of the bulk crystal in our DFT code, with a search for lower electronic states (8 atoms): 3 s on 16 vCPUs (AMD EPYC).", "HSE06-D3(BJ) single point of the bulk crystal in our DFT code, with a search for lower electronic states (8 atoms): 42 s on 16 vCPUs (AMD EPYC).", "ωB97M-V single point of the bulk crystal in our DFT code, with a search for lower electronic states (8 atoms): 23 s on one H200."]}